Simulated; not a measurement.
{"material": "amorphous Si₀.₆Zr₀.₄O₂ on GaAs", "family": "amorphous insulators on silicon, germanium and other cubic channels", "design": {"channel": "GaAs", "host": "Si", "guest": "Zr", "share": 0.4, "nitrogen": 0}, "what": "one periodic stack of amorphous Si₀.₆Zr₀.₄O₂ and GaAs(001), with two interfaces", "formula": "Ga48Zr18As40O102Si27", "method": "A stack is periodic, with two abrupt interfaces on GaAs(001), and has no native oxide, interlayer, hydrogen or fixed charge. Both of the channel's faces end in Ga. The insulator has just enough extra anions to take the electrons of the faces' cut bonds. The insulator was melted and quenched between the faces by the learned potential PET-MAD, with every mass set to 25 u, under restraints that keep the channel whole, its back bonds free of anions, the anions apart and the film unpolarised. Then r²SCAN relaxed it for up to about eight steps at one k-point, with the channel's inner planes held, and lined up the two sides by the potentials at their atoms. The insulator's edges are medians over 6 cells of the glass alone, which PET-MAD quenched and r²SCAN relaxed. They are from PBE0 with 1/ε∞ of exact exchange, in one snapshot of PET-MAD's zero-point and 300 K vibrations. The channel's edges are HSE06's at r²SCAN's lattice, with the valence edge raised as spin–orbit coupling raises r²SCAN's. The code is our DFT code, but for the channel's lattice and spin–orbit shift and the glass's ε∞, which are VASP's.", "check_against_measurements": {"summary": "This method failed its check, against internal photoemission from one group on 12 channels and photoemission from seven groups on silicon. Between channels, a change in the insulator's conduction edge over the channel's valence edge was 0.68 eV off (root mean square), where 0.5 was allowed and predicting no change gives 0.70. A change of insulator was 0.69 eV off for electrons, against 0.64, and 0.87 for holes, against 0.92. Without silica, both were about twice as far off as predicting no change. Against internal photoemission, the conduction edges of insulators other than silica lay 0.5 eV too low on silicon, on average, and 0.5 eV too high on germanium. Barriers for holes were 0.7 eV too high on average, and Al₂O₃'s and HfO₂'s on silicon 0.9 to 2.3 eV too high. Nine of the alloy channels weren't compared, SiGe among them. The channel's gap, which the barrier for electrons subtracts, is unchecked, as are the density, the permittivity and the bonds.", "properties": {}}, "caveats": ["The potential feels no long-range field, and it sets where the ions near the interface end up, and so the interface's dipole. Melting eight pairs again in r²SCAN moved their mean barriers by up to 0.7 eV, and the standard errors leave that out.", "A stack has a gap if r²SCAN gives it over 0.3 eV at its one k-point. The others are averaged in, and the mean is unsound if they are the majority.", "By our own rule, a cell is partly crystallised if its cations' strongest Bragg peak is over half a perfect crystal's. Glassy ones have 0.15 to 0.4 of it, and some lie between.", "The hybrid's gaps of these glasses can miss those of real films by about 2 eV either way. Silica's is 9.9 eV against a measured 8.9 (Afanas'ev and Stesmans, 2000)."], "this_stack": {"electron_barrier_ev": 2.835, "hole_barrier_ev": 3.683, "r2scan_gap_at_one_k_point_ev": 1.67}, "mean_of_all_stacks": {"electron_barrier_ev": 2.834, "hole_barrier_ev": 3.685, "percent_with_a_gap": 100.0}, "partly_crystallised": false, "strongest_bragg_peak_of_the_cations": 0.209, "mean_atom_of_the_channel_faces": {"bonds_to_insulator_anions": 1.938, "bonds_to_insulator_cations": 0.0, "bonds_along_the_face": 0.0, "share_with_under_four_bonds": 0.062}, "largest_force_left_ev_angstrom": 0.092, "quench_ps": 13.8, "structure_from_learned_potential": {"lattice_angstrom": [[11.336, 0.0, 0.0], [0.0, 11.336, 0.0], [0.0, 0.0, 32.848]], "sites_fractional": [["Ga", 0.9828, 0.0279, 0.4366], ["Ga", 0.304, 0.2734, 0.4311], ["Ga", 0.0466, 0.4925, 0.4282], ["Ga", 0.2426, 0.7446, 0.4349], ["Ga", 0.5177, 0.9948, 0.4309], ["Ga", 0.7134, 0.2111, 0.4376], ["Ga", 0.4771, 0.4809, 0.4155], ["Ga", 0.7908, 0.7598, 0.4429], ["As", 0.1459, 0.3608, 0.384], ["As", 0.3877, 0.1197, 0.3886], ["As", 0.1229, 0.8899, 0.3963], ["As", 0.3729, 0.6412, 0.3861], ["As", 0.6366, 0.3693, 0.3896], ["As", 0.8606, 0.1293, 0.3879], ["As", 0.6455, 0.8633, 0.3922], ["As", 0.8897, 0.6188, 0.395], ["Ga", 0.9986, 0.2489, 0.3455], ["Ga", 0.2499, 0.0035, 0.3476], ["Ga", 0.0033, 0.7537, 0.3492], ["Ga", 0.2516, 0.5035, 0.3434], ["Ga", 0.5038, 0.2496, 0.3451], ["Ga", 0.7496, 0.9959, 0.3456], ["Ga", 0.5102, 0.7567, 0.3457], ["Ga", 0.7565, 0.5041, 0.3474], ["As", 0.125, 0.125, 0.302], ["As", 0.375, 0.375, 0.302], ["As", 0.125, 0.625, 0.302], ["As", 0.375, 0.875, 0.302], ["As", 0.625, 0.125, 0.302], ["As", 0.875, 0.375, 0.302], ["As", 0.625, 0.625, 0.302], ["As", 0.875, 0.875, 0.302], ["Ga", 0.0, 0.0, 0.2588], ["Ga", 0.25, 0.25, 0.2588], ["Ga", 0.0, 0.5, 0.2588], ["Ga", 0.25, 0.75, 0.2588], ["Ga", 0.5, 0.0, 0.2588], ["Ga", 0.75, 0.25, 0.2588], ["Ga", 0.5, 0.5, 0.2588], ["Ga", 0.75, 0.75, 0.2588], ["As", 0.125, 0.375, 0.2157], ["As", 0.375, 0.125, 0.2157], ["As", 0.125, 0.875, 0.2157], ["As", 0.375, 0.625, 0.2157], ["As", 0.625, 0.375, 0.2157], ["As", 0.875, 0.125, 0.2157], ["As", 0.625, 0.875, 0.2157], ["As", 0.875, 0.625, 0.2157], ["Ga", 0.0, 0.25, 0.1726], ["Ga", 0.25, 0.0, 0.1726], ["Ga", 0.0, 0.75, 0.1726], ["Ga", 0.25, 0.5, 0.1726], ["Ga", 0.5, 0.25, 0.1726], ["Ga", 0.75, 0.0, 0.1726], ["Ga", 0.5, 0.75, 0.1726], ["Ga", 0.75, 0.5, 0.1726], ["As", 0.125, 0.125, 0.1294], ["As", 0.375, 0.375, 0.1294], ["As", 0.125, 0.625, 0.1294], ["As", 0.375, 0.875, 0.1294], ["As", 0.625, 0.125, 0.1294], ["As", 0.875, 0.375, 0.1294], ["As", 0.625, 0.625, 0.1294], ["As", 0.875, 0.875, 0.1294], ["Ga", 0.0001, 0.0011, 0.0876], ["Ga", 0.2506, 0.2512, 0.0881], ["Ga", 0.9979, 0.5068, 0.087], ["Ga", 0.2522, 0.7474, 0.0854], ["Ga", 0.5019, 0.0045, 0.0858], ["Ga", 0.7468, 0.2503, 0.0847], ["Ga", 0.5035, 0.5009, 0.0843], ["Ga", 0.7538, 0.7431, 0.0868], ["As", 0.1304, 0.385, 0.0493], ["As", 0.3822, 0.1454, 0.0429], ["As", 0.1223, 0.8761, 0.0443], ["As", 0.3822, 0.6272, 0.0411], ["As", 0.6228, 0.3768, 0.0358], ["As", 0.879, 0.1259, 0.0452], ["As", 0.6342, 0.8735, 0.0482], ["As", 0.8836, 0.6312, 0.0381], ["Ga", 0.007, 0.2604, 0.0095], ["Ga", 0.2643, 0.9993, 0.0101], ["Ga", 0.9894, 0.7803, 0.9954], ["Ga", 0.2484, 0.5007, 0.0026], ["Ga", 0.4707, 0.2809, 0.9893], ["Ga", 0.7689, 0.982, 0.0051], ["Ga", 0.4974, 0.7775, 0.0039], ["Ga", 0.7853, 0.4773, 0.9986], ["O", 0.275, 0.7809, 0.9074], ["Zr", 0.1409, 0.6424, 0.9156], ["O", 0.239, 0.2351, 0.4788], ["Zr", 0.2489, 0.6005, 0.7936], ["O", 0.5686, 0.9778, 0.5844], ["O", 0.2838, 0.7388, 0.4921], ["O", 0.649, 0.1104, 0.8585], ["O", 0.1692, 0.6818, 0.5733], ["O", 0.4662, 0.5763, 0.7313], ["O", 0.9358, 0.1753, 0.6768], ["O", 0.2024, 0.4451, 0.9045], ["Si", 0.5259, 0.4378, 0.8545], ["Zr", 0.7156, 0.5624, 0.6402], ["O", 0.3977, 0.1912, 0.6656], ["O", 0.3686, 0.5946, 0.6076], ["O", 0.2667, 0.1758, 0.7629], ["O", 0.7454, 0.144, 0.717], ["O", 0.0201, 0.6162, 0.8771], ["O", 0.6884, 0.973, 0.7669], ["O", 0.9669, 0.8664, 0.5474], ["Si", 0.7409, 0.8529, 0.7852], ["Si", 0.1033, 0.0352, 0.8279], ["Zr", 0.3431, 0.0912, 0.7106], ["Si", 0.6421, 0.0967, 0.748], ["O", 0.0419, 0.409, 0.8156], ["O", 0.3788, 0.9271, 0.5351], ["O", 0.7397, 0.1235, 0.6171], ["O", 0.1358, 0.1981, 0.9838], ["Zr", 0.9565, 0.5664, 0.8207], ["Si", 0.1417, 0.1188, 0.9431], ["O", 0.5214, 0.9826, 0.9055], ["O", 0.0882, 0.2562, 0.5357], ["Si", 0.8702, 0.9283, 0.5178], ["O", 0.1331, 0.6223, 0.4491], ["O", 0.0246, 0.7591, 0.6412], ["O", 0.3846, 0.4027, 0.4487], ["Zr", 0.6418, 0.8404, 0.8878], ["Zr", 0.643, 0.1243, 0.9212], ["Zr", 0.1103, 0.3156, 0.8688], ["Zr", 0.9422, 0.9215, 0.9145], ["O", 0.7605, 0.6134, 0.6947], ["O", 0.995, 0.6166, 0.5303], ["O", 0.2469, 0.2991, 0.824], ["O", 0.0864, 0.9657, 0.7845], ["O", 0.0128, 0.0591, 0.9402], ["O", 0.199, 0.461, 0.754], ["O", 0.53, 0.201, 0.5996], ["Zr", 0.3925, 0.9031, 0.9321], ["Zr", 0.6778, 0.7244, 0.5409], ["Si", 0.0664, 0.7179, 0.686], ["O", 0.4752, 0.4891, 0.8098], ["O", 0.3293, 0.7306, 0.7687], ["Zr", 0.1637, 0.3296, 0.5815], ["O", 0.7357, 0.7003, 0.9084], ["O", 0.7784, 0.4812, 0.9337], ["O", 0.1777, 0.1911, 0.9034], ["O", 0.2468, 0.0211, 0.9523], ["Si", 0.7561, 0.6194, 0.7444], ["O", 0.0422, 0.8089, 0.7232], ["O", 0.4182, 0.3925, 0.8831], ["Si", 0.8861, 0.1374, 0.7228], ["Zr", 0.8553, 0.2542, 0.6199], ["O", 0.6984, 0.8326, 0.8315], ["O", 0.3102, 0.265, 0.596], ["O", 0.6086, 0.1037, 0.4551], ["O", 0.9012, 0.3625, 0.9794], ["O", 0.0239, 0.5836, 0.6941], ["O", 0.5719, 0.4771, 0.6615], ["O", 0.6725, 0.1445, 0.5405], ["O", 0.8746, 0.8866, 0.9788], ["O", 0.4246, 0.8844, 0.458], ["Si", 0.2381, 0.5705, 0.5925], ["O", 0.1064, 0.3198, 0.7014], ["Si", 0.3096, 0.173, 0.8118], ["O", 0.0263, 0.1671, 0.4617], ["O", 0.5074, 0.3737, 0.7341], ["O", 0.3568, 0.0431, 0.6046], ["O", 0.7723, 0.9549, 0.9063], ["O", 0.1707, 0.108, 0.6829], ["Si", 0.8575, 0.3528, 0.9305], ["O", 0.7418, 0.6798, 0.4881], ["O", 0.4472, 0.1738, 0.8212], ["O", 0.1609, 0.4864, 0.6232], ["Si", 0.4291, 0.9419, 0.581], ["O", 0.5922, 0.6549, 0.5983], ["O", 0.2336, 0.4805, 0.5516], ["O", 0.289, 0.6188, 0.8536], ["O", 0.9674, 0.3563, 0.9009], ["O", 0.9551, 0.2251, 0.7531], ["O", 0.6628, 0.0594, 0.9763], ["O", 0.8588, 0.2668, 0.561], ["O", 0.3411, 0.9197, 0.7043], ["Si", 0.5347, 0.4865, 0.7643], ["O", 0.8855, 0.8517, 0.7848], ["O", 0.5136, 0.2271, 0.9411], ["O", 0.6098, 0.3303, 0.8441], ["Si", 0.1023, 0.2635, 0.4865], ["Zr", 0.1713, 0.486, 0.6918], ["Si", 0.3703, 0.6874, 0.8856], ["Si", 0.5891, 0.1965, 0.8272], ["O", 0.0963, 0.6608, 0.7997], ["O", 0.8006, 0.4123, 0.6319], ["O", 0.3519, 0.4001, 0.967], ["O", 0.6712, 0.5176, 0.7648], ["O", 0.7438, 0.8815, 0.5342], ["O", 0.0365, 0.7786, 0.9406], ["O", 0.0407, 0.9609, 0.8642], ["O", 0.3739, 0.5888, 0.9232], ["Zr", 0.9813, 0.7248, 0.5818], ["Si", 0.4037, 0.8232, 0.5018], ["O", 0.5952, 0.5336, 0.8818], ["O", 0.4776, 0.7655, 0.8718], ["O", 0.0742, 0.4104, 0.4784], ["O", 0.0552, 0.2546, 0.6248], ["O", 0.7747, 0.2441, 0.9243], ["Zr", 0.109, 0.2971, 0.7716], ["Si", 0.4667, 0.6941, 0.6187], ["O", 0.8088, 0.5342, 0.854], ["O", 0.5228, 0.7877, 0.9492], ["O", 0.3779, 0.8905, 0.9947], ["O", 0.6968, 0.746, 0.756], ["O", 0.1438, 0.5837, 0.9727], ["O", 0.8805, 0.0693, 0.52], ["Si", 0.0793, 0.2064, 0.6718], ["Si", 0.4717, 0.4629, 0.6953], ["Zr", 0.1469, 0.5923, 0.5102], ["O", 0.7891, 0.263, 0.483], ["O", 0.5111, 0.0837, 0.731], ["Si", 0.9888, 0.9033, 0.7555], ["O", 0.2483, 0.0563, 0.8322], ["Si", 0.7326, 0.5667, 0.8928], ["O", 0.9274, 0.0036, 0.7279], ["Si", 0.6307, 0.1082, 0.5855], ["Zr", 0.3663, 0.7536, 0.7104], ["O", 0.8133, 0.6653, 0.59], ["O", 0.0575, 0.1738, 0.8255], ["Si", 0.3397, 0.4481, 0.919], ["O", 0.2135, 0.685, 0.6875], ["Si", 0.4007, 0.1753, 0.6175], ["O", 0.5117, 0.7453, 0.5201], ["O", 0.4836, 0.709, 0.6667], ["O", 0.8777, 0.5989, 0.7678], ["Si", 0.8003, 0.1891, 0.5243], ["O", 0.4132, 0.8163, 0.6023], ["O", 0.8896, 0.8971, 0.468], ["O", 0.3406, 0.4519, 0.6792], ["O", 0.6483, 0.1959, 0.7831]]}, "structure_after_r2scan": {"lattice_angstrom": [[11.336, 0.0, 0.0], [0.0, 11.336, 0.0], [0.0, 0.0, 32.848]], "sites_fractional": [["Ga", 0.9756, 0.0212, 0.435], ["Ga", 0.2957, 0.2734, 0.431], ["Ga", 0.0364, 0.4894, 0.4259], ["Ga", 0.2355, 0.7389, 0.4322], ["Ga", 0.5133, 0.9934, 0.4299], ["Ga", 0.7108, 0.2104, 0.4356], ["Ga", 0.4749, 0.4792, 0.4163], ["Ga", 0.7833, 0.7599, 0.4415], ["As", 0.1419, 0.3594, 0.383], ["As", 0.3833, 0.1202, 0.389], ["As", 0.1195, 0.8876, 0.3953], ["As", 0.3721, 0.6385, 0.3856], ["As", 0.6335, 0.3695, 0.3891], ["As", 0.8575, 0.1269, 0.3866], ["As", 0.6419, 0.8622, 0.3914], ["As", 0.8842, 0.6192, 0.3941], ["Ga", 0.9962, 0.2458, 0.3451], ["Ga", 0.2489, 0.0023, 0.3473], ["Ga", 0.0017, 0.7523, 0.3486], ["Ga", 0.2507, 0.5018, 0.3433], ["Ga", 0.5012, 0.2483, 0.3452], ["Ga", 0.7466, 0.9941, 0.3448], ["Ga", 0.5086, 0.7556, 0.3453], ["Ga", 0.7542, 0.5033, 0.3469], ["As", 0.125, 0.125, 0.302], ["As", 0.375, 0.375, 0.302], ["As", 0.125, 0.625, 0.302], ["As", 0.375, 0.875, 0.302], ["As", 0.625, 0.125, 0.302], ["As", 0.875, 0.375, 0.302], ["As", 0.625, 0.625, 0.302], ["As", 0.875, 0.875, 0.302], ["Ga", 0.0, 0.0, 0.2588], ["Ga", 0.25, 0.25, 0.2588], ["Ga", 0.0, 0.5, 0.2588], ["Ga", 0.25, 0.75, 0.2588], ["Ga", 0.5, 0.0, 0.2588], ["Ga", 0.75, 0.25, 0.2588], ["Ga", 0.5, 0.5, 0.2588], ["Ga", 0.75, 0.75, 0.2588], ["As", 0.125, 0.375, 0.2157], ["As", 0.375, 0.125, 0.2157], ["As", 0.125, 0.875, 0.2157], ["As", 0.375, 0.625, 0.2157], ["As", 0.625, 0.375, 0.2157], ["As", 0.875, 0.125, 0.2157], ["As", 0.625, 0.875, 0.2157], ["As", 0.875, 0.625, 0.2157], ["Ga", 0.0, 0.25, 0.1726], ["Ga", 0.25, 0.0, 0.1726], ["Ga", 0.0, 0.75, 0.1726], ["Ga", 0.25, 0.5, 0.1726], ["Ga", 0.5, 0.25, 0.1726], ["Ga", 0.75, 0.0, 0.1726], ["Ga", 0.5, 0.75, 0.1726], ["Ga", 0.75, 0.5, 0.1726], ["As", 0.125, 0.125, 0.1294], ["As", 0.375, 0.375, 0.1294], ["As", 0.125, 0.625, 0.1294], ["As", 0.375, 0.875, 0.1294], ["As", 0.625, 0.125, 0.1294], ["As", 0.875, 0.375, 0.1294], ["As", 0.625, 0.625, 0.1294], ["As", 0.875, 0.875, 0.1294], ["Ga", 0.9973, 0.002, 0.0873], ["Ga", 0.2478, 0.253, 0.0881], ["Ga", 0.9967, 0.5065, 0.0869], ["Ga", 0.25, 0.747, 0.0851], ["Ga", 0.5006, 0.0035, 0.0857], ["Ga", 0.7449, 0.25, 0.0842], ["Ga", 0.5014, 0.4998, 0.084], ["Ga", 0.7529, 0.743, 0.0866], ["As", 0.1236, 0.3814, 0.0482], ["As", 0.375, 0.1418, 0.0431], ["As", 0.1127, 0.8699, 0.0437], ["As", 0.3747, 0.6221, 0.0403], ["As", 0.6132, 0.3705, 0.0346], ["As", 0.8721, 0.1215, 0.0439], ["As", 0.6276, 0.8682, 0.0474], ["As", 0.8786, 0.6265, 0.0375], ["Ga", 0.9971, 0.2587, 0.0083], ["Ga", 0.2543, 0.9953, 0.0117], ["Ga", 0.9806, 0.7736, 0.9933], ["Ga", 0.2397, 0.4958, 0.0011], ["Ga", 0.4559, 0.2718, 0.9882], ["Ga", 0.7605, 0.9761, 0.0042], ["Ga", 0.4888, 0.7715, 0.0031], ["Ga", 0.775, 0.4727, 0.9991], ["O", 0.2672, 0.7744, 0.9081], ["Zr", 0.1257, 0.6325, 0.9129], ["O", 0.2273, 0.2365, 0.4784], ["Zr", 0.2262, 0.5872, 0.7939], ["O", 0.5495, 0.9783, 0.5796], ["O", 0.2726, 0.7364, 0.4895], ["O", 0.6243, 0.1077, 0.8578], ["O", 0.1494, 0.676, 0.5719], ["O", 0.4511, 0.5705, 0.7296], ["O", 0.9147, 0.166, 0.6746], ["O", 0.1859, 0.428, 0.9027], ["Si", 0.5038, 0.4268, 0.8515], ["Zr", 0.6922, 0.5556, 0.6392], ["O", 0.3684, 0.1899, 0.6631], ["O", 0.3503, 0.5876, 0.6028], ["O", 0.2416, 0.1618, 0.76], ["O", 0.7229, 0.1326, 0.7131], ["O", 0.0023, 0.5961, 0.8761], ["O", 0.6588, 0.9496, 0.7573], ["O", 0.9534, 0.8726, 0.5472], ["Si", 0.7128, 0.8391, 0.7817], ["Si", 0.0803, 0.0223, 0.8258], ["Zr", 0.3183, 0.082, 0.7072], ["Si", 0.619, 0.0803, 0.743], ["O", 0.0231, 0.3949, 0.8146], ["O", 0.3585, 0.9253, 0.5328], ["O", 0.7164, 0.1219, 0.6143], ["O", 0.1203, 0.2019, 0.9789], ["Zr", 0.9366, 0.5514, 0.8193], ["Si", 0.1241, 0.1096, 0.9418], ["O", 0.502, 0.969, 0.9033], ["O", 0.0654, 0.2496, 0.5326], ["Si", 0.8561, 0.9296, 0.5165], ["O", 0.1268, 0.6171, 0.4461], ["O", 0.0033, 0.7528, 0.6389], ["O", 0.3792, 0.4007, 0.448], ["Zr", 0.6198, 0.8299, 0.8854], ["Zr", 0.6236, 0.1137, 0.9202], ["Zr", 0.0911, 0.3019, 0.8678], ["Zr", 0.9223, 0.9124, 0.9136], ["O", 0.737, 0.6008, 0.6944], ["O", 0.9794, 0.6275, 0.5246], ["O", 0.2263, 0.2842, 0.8215], ["O", 0.0601, 0.9504, 0.783], ["O", 0.9957, 0.0483, 0.9401], ["O", 0.1746, 0.4508, 0.7524], ["O", 0.5049, 0.1983, 0.5973], ["Zr", 0.375, 0.8994, 0.9342], ["Zr", 0.6648, 0.72, 0.5385], ["Si", 0.0446, 0.7099, 0.6835], ["O", 0.4474, 0.4879, 0.8085], ["O", 0.3045, 0.7146, 0.7672], ["Zr", 0.1383, 0.3231, 0.5785], ["O", 0.7158, 0.6895, 0.9044], ["O", 0.7648, 0.4754, 0.9317], ["O", 0.1579, 0.1708, 0.8995], ["O", 0.2296, 0.0143, 0.9537], ["Si", 0.733, 0.6007, 0.7442], ["O", 0.0179, 0.7996, 0.7207], ["O", 0.3996, 0.378, 0.8807], ["Si", 0.8632, 0.128, 0.7203], ["Zr", 0.8335, 0.2497, 0.6189], ["O", 0.6712, 0.835, 0.8283], ["O", 0.2843, 0.255, 0.5918], ["O", 0.6107, 0.0987, 0.453], ["O", 0.8849, 0.3562, 0.9783], ["O", 0.002, 0.575, 0.6912], ["O", 0.5513, 0.4661, 0.6603], ["O", 0.653, 0.153, 0.5383], ["O", 0.8619, 0.8763, 0.9772], ["O", 0.4167, 0.8837, 0.4562], ["Si", 0.2171, 0.563, 0.5905], ["O", 0.0888, 0.3073, 0.6992], ["Si", 0.2864, 0.1575, 0.8088], ["O", 0.0181, 0.1634, 0.4581], ["O", 0.4769, 0.3658, 0.7332], ["O", 0.3384, 0.0348, 0.6041], ["O", 0.7528, 0.9443, 0.904], ["O", 0.147, 0.0938, 0.6789], ["Si", 0.8379, 0.3448, 0.9299], ["O", 0.7266, 0.6785, 0.4852], ["O", 0.4248, 0.155, 0.8163], ["O", 0.1403, 0.4797, 0.6213], ["Si", 0.4112, 0.938, 0.5783], ["O", 0.5744, 0.6487, 0.5971], ["O", 0.2105, 0.4746, 0.5494], ["O", 0.2583, 0.6172, 0.8546], ["O", 0.947, 0.338, 0.8996], ["O", 0.9311, 0.2168, 0.7505], ["O", 0.6525, 0.0486, 0.9743], ["O", 0.8421, 0.2672, 0.5604], ["O", 0.3193, 0.9092, 0.7029], ["Si", 0.5106, 0.4771, 0.7633], ["O", 0.8571, 0.8382, 0.7806], ["O", 0.4876, 0.2081, 0.9403], ["O", 0.5808, 0.3226, 0.8336], ["Si", 0.089, 0.2616, 0.484], ["Zr", 0.1479, 0.477, 0.6903], ["Si", 0.3546, 0.6782, 0.8845], ["Si", 0.5653, 0.1829, 0.8233], ["O", 0.0735, 0.6491, 0.7982], ["O", 0.7808, 0.4094, 0.6301], ["O", 0.3396, 0.3912, 0.9655], ["O", 0.6494, 0.4965, 0.7638], ["O", 0.7304, 0.8778, 0.5316], ["O", 0.0225, 0.7687, 0.9378], ["O", 0.0191, 0.95, 0.8626], ["O", 0.3569, 0.5749, 0.9204], ["Zr", 0.9633, 0.725, 0.5788], ["Si", 0.3906, 0.8224, 0.4997], ["O", 0.5791, 0.5126, 0.8805], ["O", 0.4674, 0.7386, 0.8667], ["O", 0.0598, 0.4082, 0.4763], ["O", 0.0337, 0.2481, 0.6229], ["O", 0.7472, 0.2419, 0.924], ["Zr", 0.0867, 0.2845, 0.7697], ["Si", 0.4465, 0.6872, 0.6158], ["O", 0.7885, 0.5216, 0.8515], ["O", 0.504, 0.7787, 0.9474], ["O", 0.3727, 0.8905, 0.9964], ["O", 0.6688, 0.7231, 0.7573], ["O", 0.1353, 0.5749, 0.9697], ["O", 0.8605, 0.0707, 0.5182], ["Si", 0.0581, 0.1959, 0.6692], ["Si", 0.4498, 0.4569, 0.6939], ["Zr", 0.1327, 0.5922, 0.5075], ["O", 0.7794, 0.2675, 0.4817], ["O", 0.488, 0.0778, 0.7254], ["Si", 0.9629, 0.8918, 0.7532], ["O", 0.2257, 0.0401, 0.8286], ["Si", 0.7141, 0.5542, 0.8909], ["O", 0.905, 0.9948, 0.7259], ["Si", 0.6082, 0.1098, 0.5822], ["Zr", 0.3434, 0.7428, 0.7093], ["O", 0.7971, 0.663, 0.586], ["O", 0.0365, 0.1609, 0.8222], ["Si", 0.3229, 0.4341, 0.9173], ["O", 0.1908, 0.6778, 0.6853], ["Si", 0.3758, 0.1702, 0.6151], ["O", 0.4977, 0.7455, 0.5187], ["O", 0.4571, 0.699, 0.6642], ["O", 0.857, 0.5808, 0.766], ["Si", 0.7838, 0.1922, 0.5229], ["O", 0.3995, 0.8114, 0.5992], ["O", 0.8812, 0.8961, 0.4671], ["O", 0.3187, 0.4537, 0.6774], ["O", 0.6305, 0.1694, 0.7806]]}, "definitions": "The barrier for holes is the channel's valence edge less the insulator's, and that for electrons is the insulator's conduction edge less the channel's. By our own rule, the glass's valence edge passes over one filled level for every 20 anions, which in oxides usually puts it 0.2 to 0.7 eV under the highest, and with nitrogen can put it further. Its conduction edge passes over up to as many empty levels that are spread over fewer than ten atoms.", "run_times": ["r²SCAN and HSE06 on the channel's crystal in our DFT code (8 atoms): 46 s on 16 vCPUs (Intel Xeon).", "melt, quench and vibrations of the glass with PET-MAD, 6 runs (105 atoms): 914 to 1,838 s each on 4 vCPUs (AMD EPYC, Intel Xeon).", "r²SCAN relaxation of the glass in our DFT code, 6 runs (105 atoms): 167 to 313 s each on 16 vCPUs (AMD EPYC).", "levels of the glass in our DFT code, once with HSE06 and twice with dielectric-dependent PBE0, 6 runs (105 atoms): 193 to 270 s each on 16 vCPUs (AMD EPYC).", "melt and quench of the insulator on the channel with PET-MAD, 10 runs (235 atoms): 821 to 1,258 s each on 16 vCPUs (AMD EPYC).", "r²SCAN relaxation of the stack in our DFT code, 10 runs (235 atoms): 200 to 615 s each on 16 vCPUs (AMD EPYC, Intel Xeon)."]}